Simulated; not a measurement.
{"formula": "CdZnSe2", "space_group": "Cm", "property": "refractive index and optical absorption", "method": {"name": "r²SCAN+rVV10 by independent particles, moved to HSE06's gap, without excitons, local fields, phonons or spin–orbit coupling", "program": "dft", "known_error": "In our tests on 54 crystals with direct gaps over 1.2 eV, it missed the refractive index measured below the gap by 3% on average, while Abbe numbers were about a quarter too high, and absorption near the edge was often only half the measured."}, "notes": ["The onsets share the error of HSE06's gap. In our tests on 150 semiconductors to which it gave 1 to 4 eV, HSE06 missed the measured gap by 0.3 eV on average, and was up to about 1 eV too narrow in ionic ones.", "The remaining notes are on the crystal's structure and ground state.", "The gap in r²SCAN+rVV10 is typically 20 to 30% too narrow, by our tests."], "caution": "Some of these results are doubtful; see the notes after them.", "structure": {"cell": {"a": 13.726, "b": 4.123, "c": 7.23, "beta": 99.62}, "sites": [["Cd", "2a", 0, 0, 0], ["Cd", "2a", 0.2438, 0, 0.7335], ["Zn", "2a", 0.4926, 0, 0.484], ["Zn", "2a", 0.7485, 0, 0.2447], ["Se", "2a", 0.1949, 0, 0.0709], ["Se", "2a", 0.4381, 0, 0.7878], ["Se", "2a", 0.6731, 0, 0.5285], ["Se", "2a", 0.9295, 0, 0.3179]], "relaxed_in": "r²SCAN+rVV10", "starting_structure": "a calculated one from the Alexandria database"}, "values": {"refractive_index_at_long_wavelengths": 2.49, "electronic_permittivity": 6.19, "refractive_index_at_589_nm": 2.76, "refractive_index_at_589_nm_by_polarisation": {"along b": 2.73, "along a": 2.76, "perpendicular to the ab plane": 2.79}, "birefringence_at_long_wavelengths": 0.02, "birefringence_at_589_nm": 0.058, "abbe_number": null, "onset_of_direct_absorption_at_1_per_μm_eV": 1.92, "onset_above_band_gap_eV": 0.07, "onset_of_direct_absorption_at_10_per_μm_eV": 3.23, "direct_absorption_at_589_nm_per_μm": 3.3, "efficiency_of_an_ideal_solar_cell_0.5_μm_thick_by_direct_absorption_percent": 23.5}, "ground_state": {"method": "r²SCAN+rVV10", "program": "dft", "energy_above_hull_meV_per_atom": 10, "magnetic_order": "none"}, "notes_on_the_results": {"notes": ["Every transition is moved up by 0.54 eV, which makes the least direct gap 1.85 eV, as in HSE06. That is also its band gap.", "The transition across r²SCAN+rVV10's least direct gap, at Γ, is allowed: its Kane energy 2|p|²/m is 3.61 eV, as a mean over polarisations. Another strong transition lies only 0.07 eV higher, and isn't counted.", "Some polarisation reaches 1 per μm at 1.87 eV, and at 1.97 eV all of them do, a spread of 0.09 eV. The first polarisation lies along b and the last at 29° from c, 90° apart.", "Up to 9 eV, the mean ε₂, smoothed, has peaks of 13 at 6.2 eV and 7.7 at 7.9 eV.", "Light of 589 nm lies above the direct gap, so the index there is the real part of a complex one, which we haven't tested and which can change fast with the wavelength. The mean index rises by 0.0002 from 656 to 486 nm, for an Abbe number of 10623.6, which doesn't count, since the crystal absorbs at or near those wavelengths.", "Sunlight (AM1.5G) offers 18.3 mA/cm² above the band gap of 1.85 eV, of which a film 500 nm thick on a mirror, with no reflection at its front, absorbs 16.5. With only the radiative loss of a perfect absorber with that gap, a film's efficiency would be 23.5%.", "Spin–orbit coupling, which is left out, narrows the least direct gap by 0.12 eV, and may move the onsets by as much.", "The remaining notes are on the crystal's structure and ground state.", "Another structure of this formula, one built by analogy in space group I-42d, lies 5 meV per atom below the crystal."]}, "run_times": {"this_property": ["HSE06 single point with band energies (8 atoms, 80 k-points, bands at 1 k-point): 39 s on 16 vCPUs (AMD EPYC).", "r²SCAN+rVV10 single point with independent-particle optics, 2 runs (8 atoms, 80 k-points): 33 s (1 k-point for the optics, 13 empty bands) and 8.1 min (38 empty bands) on 4 vCPUs (AMD EPYC).", "Together these used 45 vCPU-minutes."]}}